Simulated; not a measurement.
{"formula": "KCu(HSeO3)2Br", "space_group": "P2/c", "property": "electric field gradients and quadrupole couplings", "method": {"name": "r²SCAN+U (U = 3 eV on Cu)", "program": "dft", "known_error": "In our tests on 74 crystals, none a known magnet or with a U, 83 quadrupole couplings lay typically 10% from the measured ones, but small ones can be far off, and in four salts with nearly degenerate d orbitals Fe's Mössbauer splittings were mostly 1.6 to 3 times too large."}, "notes": ["The gradients are for atoms at rest. Vzz is the tensor's principal value of largest size. A coupling is the size of eQVzz/h, for the isotope's tabulated quadrupole moment Q (Stone, IAEA, INDC(NDS)-0833, 2021). A site's number counts its element's sites in the structure's order.", "The gradients are those of the magnetic state, whose order, uneven filling of the orbitals or slight distortion can give a site a gradient or an asymmetry that the structure's symmetry forbids. Where it makes a site's atoms differ, the largest is given. An NQR line leaves out the hyperfine field of that order, which would split it.", "Our tests had no ²H. Where water or a CH₃, NH₃ or NH₄ group turns, a measured coupling is an average, and can be far smaller.", "The remaining notes are on the crystal's structure and ground state.", "In our tests on ten oxides and oxychlorides of divalent Cu, the gap in r²SCAN with a U missed measured ones by 0.4 eV on average, and was from 1.0 too narrow to 0.4 too wide.", "r²SCAN+U can choose the wrong magnetic order, or give one to a crystal that really has none."], "caution": "Some of these results are doubtful; see the notes after them.", "structure": {"cell": {"a": 6.3, "b": 6.025, "c": 10.516, "beta": 101.09}, "sites": [["K", "2e", 0, 0.1653, 0.25], ["Cu", "2f", 0.5, 0.4976, 0.25], ["H", "4g", 0.0706, 0.3372, 0.594], ["Se", "4g", 0.2969, 0.3093, 0.9802], ["Br", "2f", 0.5, 0.955, 0.25], ["O", "4g", 0.0353, 0.2113, 0.9157], ["O", "4g", 0.2386, 0.4479, 0.1116], ["O", "4g", 0.3151, 0.4715, 0.3805]], "relaxed_in": "r²SCAN+U (U = 3 eV on Cu)", "starting_structure": "a calculated one from the Open Quantum Materials Database"}, "values": {"sites": {"K": {"Vzz_1e21_V_per_m2": 1.28, "asymmetry": 0.79, "isotope": "39K", "quadrupole_coupling_size_MHz": 1.86, "highest_NQR_line_MHz": 1.02}, "Cu": {"Vzz_1e21_V_per_m2": -16.8, "asymmetry": 0.44, "Vzz_axis": "along b", "isotope": "63Cu", "quadrupole_coupling_size_MHz": 89.6, "highest_NQR_line_MHz": 46.3}, "H": {"Vzz_1e21_V_per_m2": 2.75, "asymmetry": 0.14, "isotope": "2H", "quadrupole_coupling_size_MHz": 0.19, "highest_NQR_line_MHz": 0.149}, "Se": {"Vzz_1e21_V_per_m2": -38.2, "asymmetry": 0.28}, "Br": {"Vzz_1e21_V_per_m2": 8.76, "asymmetry": 0.56, "isotope": "79Br", "quadrupole_coupling_size_MHz": 65.4, "highest_NQR_line_MHz": 34.4}, "O1": {"Vzz_1e21_V_per_m2": 13.4, "asymmetry": 0.95, "isotope": "17O", "quadrupole_coupling_size_MHz": 8.31, "highest_NQR_line_MHz": 2.22}, "O2": {"Vzz_1e21_V_per_m2": 13.8, "asymmetry": 0.44, "isotope": "17O", "quadrupole_coupling_size_MHz": 8.54, "highest_NQR_line_MHz": 2.47}, "O3": {"Vzz_1e21_V_per_m2": 13.9, "asymmetry": 0.32, "isotope": "17O", "quadrupole_coupling_size_MHz": 8.58, "highest_NQR_line_MHz": 2.52}}}, "ground_state": {"method": "r²SCAN+U", "program": "dft", "energy_above_hull_meV_per_atom": 0, "magnetic_order": "antiferromagnetic"}, "notes_on_the_results": {"notes": ["By Löwdin's projections, Cu's d orbitals hold 9.26 electrons, and dxy + dx²−y² − (dxz + dyz)/2 − dz² is −0.67, with z along the axis of Vzz. These counts move charge from anions to cations, so they compare only between sites with like neighbours, and to about 0.03 electron. A positive imbalance makes Vzz more positive, but uneven p orbitals, which aren't counted, often outweigh it.", "Where the asymmetry is near 1, Vzz's sign and axis say little.", "The remaining notes are on the crystal's structure and ground state.", "The electrons with a U may settle in several states, and this is the lowest that a search found in this cell."]}, "run_times": {"this_property": ["r²SCAN+U single point with electric field gradients (26 atoms, 90 k-points, spin-polarised): 1.9 min on 16 vCPUs (Intel Xeon).", "r²SCAN+U single point (26 atoms, 90 k-points, spin-polarised): 2.5 min on 16 vCPUs (Intel Xeon).", "Together these used 69 vCPU-minutes."]}}